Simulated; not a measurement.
{"formula": "K2LiCoH6", "space_group": "P-3m1", "property": "relaxed structure and formation energy", "method": {"name": "r²SCAN", "program": "dft", "known_error": "On compounds other than oxides and halides in our tests, it missed measured formation enthalpies by 0.06 eV per atom and volumes by 1.6% on average. Its competing phases and elements may have used any of our builds. Put on one zero, their energies agreed within 0.13 meV per atom in nine of ten, but about one magnetic run in fifty ended in another state."}, "notes": ["A learned potential took the relaxation's first steps, and DFT finished it. No distortion of lower symmetry was looked for, except any that an order of spins or orbitals brings, so the crystal may be unstable against one.", "The hull is built from a list of measured and predicted phases of these elements, in the same method. Most of those were relaxed by a learned potential and then loosely by DFT, which in a few left the potential's cell as it was.", "In our tests the cohesive energies of 22 transition metals missed by 0.4 eV per atom on average, and a compound carries its elements' errors in proportion.", "The formation energy leaves out zero-point energy, which matters with so much hydrogen.", "Our list of phases has no other structure of this formula, so none was compared.", "The gap in r²SCAN is typically 20 to 30% too narrow, by our tests."], "values": {"formation_energy_eV_per_atom": -0.379, "energy_above_hull_meV_per_atom": 0, "cohesive_energy_eV_per_atom": 2.58, "band_gap_eV": 2.56, "gap_is_direct": false, "least_direct_gap_eV": 2.59, "density_g_per_cm3": 1.97, "volume_Å3_per_atom": 12.67, "magnetic_order": "none", "dimensions_of_bonding": 3, "is_polar": false, "nearest_neighbours_Å": {"Co–H": 1.56, "Li–H": 1.93, "K–H": 2.76}, "neighbours": {"K": "9 H (3 at 2.76 and 6 at 2.82 Å)", "Li": "6 H at 1.93 Å", "Co": "6 H at 1.56 Å [CoH₆ octahedron]", "H": "1 Co at 1.56 Å, 1 Li at 1.93 Å and 3 K (1 at 2.76 and 2 at 2.82 Å)"}, "shortest_distances_of_other_pairs_Å": {"Li–Co": 2.35, "K–Co": 3.39, "K–Li": 3.47, "K–K": 3.85}, "lowest_mixture_of_other_formulas": [{"formula": "K3CoH6", "space_group": "Pnma", "share_of_atoms": 0.667, "formation_energy_eV_per_atom": -0.303, "structure_is_by_analogy": true}, {"formula": "Li3CoH6", "space_group": "P-31c", "share_of_atoms": 0.333, "formation_energy_eV_per_atom": -0.389, "structure_is_from": "our own calculations"}], "energy_above_that_mixture_meV_per_atom": -47}, "structure": {"cell": {"a": 5.583, "c": 4.694}, "sites": [["K", "2d", "1/3", "2/3", 0.276], ["Li", "1a", 0, 0, 0], ["Co", "1b", 0, 0, 0.5], ["H", "6i", 0.1315, 0.8685, 0.6913]], "relaxed_in": "r²SCAN", "before_relaxation": {"source": "a calculated one, made by putting other elements into a structure from the Materials Project or the Crystallography Open Database and relaxing it with the learned potential PET-OMat", "space_group": "P-3m1", "cell": {"a": 5.649, "c": 4.794}, "sites": [["K", "2d", "1/3", "2/3", 0.2941], ["Li", "1a", 0, 0, 0], ["Co", "1b", 0, 0, 0.5], ["H", "6i", 0.1301, 0.8699, 0.6902]]}}, "notes_on_the_results": {"notes": ["Through its 6 H, Li shares faces with 2 Co. Through its 6 H, Co shares faces with 2 Li. That count leaves out K.", "The formation energy is relative to bcc K, bcc Li, ferromagnetic fcc Co (lower in r²SCAN than its usual form) and H₂ molecules.", "The relaxed crystal is itself among the listed phases, one from our own calculations.", "No moments survive from a start with parallel spins.", "The band gap is indirect, from M to L. The least direct gap lies at L."]}, "run_times": {"relaxation_and_ground_state": ["r²SCAN single point, 2 runs (10 atoms): 8 s (384 k-points) and 9 s (80 k-points, spin-polarised) on 4 vCPUs.", "r²SCAN relaxation (10 atoms, 80 k-points, 6 steps): 8 s on 4 vCPUs (Intel Xeon).", "r²SCAN single point with band energies, 3 runs (10 atoms, 80 k-points): from 5 s (bands at 15 k-points) to 8 s (bands at 34 k-points) on 4 vCPUs, summing to 21 s.", "Together these used 3.1 vCPU-minutes."]}}